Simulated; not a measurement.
{"formula": "C5H8BF3N2", "space_group": "P2_1/m", "property": "electric field gradients and quadrupole couplings", "method": {"name": "r²SCAN+rVV10", "program": "dft", "known_error": "In our tests on 74 crystals, 83 quadrupole couplings of various elements lay typically 10% from the measured ones, and within 25% four times in five, though small ones can be far off."}, "notes": ["The gradients are for atoms at rest. Vzz is the tensor's principal value of largest size. A coupling is the size of eQVzz/h, for the isotope's tabulated quadrupole moment Q (Stone, IAEA, INDC(NDS)-0833, 2021). A site's number counts its element's sites in the structure's order.", "Our tests had no ²H, and no ¹⁴N in a molecule. Where water or a CH₃, NH₃ or NH₄ group turns, a measured coupling is an average, and can be far smaller.", "The remaining notes are on the crystal's structure and ground state.", "In a crystal of molecules, the gap in r²SCAN+rVV10 was typically 35 to 45% narrower than by G₀W₀ in our tests."], "values": {"sites": {"C1": {"Vzz_1e21_V_per_m2": -2.6, "asymmetry": 0.36}, "C2": {"Vzz_1e21_V_per_m2": -2.51, "asymmetry": 0.5}, "C3": {"Vzz_1e21_V_per_m2": 4.13, "asymmetry": 0.0}, "C4": {"Vzz_1e21_V_per_m2": 4.05, "asymmetry": 0.01}, "C5": {"Vzz_1e21_V_per_m2": -3.48, "asymmetry": 0.05}, "H1": {"Vzz_1e21_V_per_m2": 2.89, "asymmetry": 0.09, "isotope": "2H", "quadrupole_coupling_size_MHz": 0.2, "highest_NQR_line_MHz": 0.154}, "H2": {"Vzz_1e21_V_per_m2": 2.91, "asymmetry": 0.1, "isotope": "2H", "quadrupole_coupling_size_MHz": 0.201, "highest_NQR_line_MHz": 0.156}, "H3": {"Vzz_1e21_V_per_m2": 2.76, "asymmetry": 0.1, "isotope": "2H", "quadrupole_coupling_size_MHz": 0.19, "highest_NQR_line_MHz": 0.148}, "H4": {"Vzz_1e21_V_per_m2": 2.73, "asymmetry": 0.09, "isotope": "2H", "quadrupole_coupling_size_MHz": 0.188, "highest_NQR_line_MHz": 0.146}, "H5": {"Vzz_1e21_V_per_m2": 2.72, "asymmetry": 0.08, "isotope": "2H", "quadrupole_coupling_size_MHz": 0.188, "highest_NQR_line_MHz": 0.144}, "H6": {"Vzz_1e21_V_per_m2": 2.73, "asymmetry": 0.07, "isotope": "2H", "quadrupole_coupling_size_MHz": 0.188, "highest_NQR_line_MHz": 0.145}, "B": {"Vzz_1e21_V_per_m2": -0.78, "asymmetry": 0.03, "Vzz_axis": "at 71° to its shortest bond (to F)", "isotope": "11B", "quadrupole_coupling_size_MHz": 0.769, "highest_NQR_line_MHz": 0.384}, "N1": {"Vzz_1e21_V_per_m2": -4.17, "asymmetry": 0.03, "isotope": "14N", "quadrupole_coupling_size_MHz": 2.06, "highest_NQR_line_MHz": 1.56}, "N2": {"Vzz_1e21_V_per_m2": -4.24, "asymmetry": 0.09, "isotope": "14N", "quadrupole_coupling_size_MHz": 2.1, "highest_NQR_line_MHz": 1.62}, "F1": {"Vzz_1e21_V_per_m2": 14.2, "asymmetry": 0.02}, "F2": {"Vzz_1e21_V_per_m2": 14.0, "asymmetry": 0.03}}}, "structure": {"cell": {"a": 7.045, "b": 6.638, "c": 7.396, "beta": 104.91}, "sites": [["C", "2e", 0.0621, 0.25, 0.4021], ["C", "2e", 0.2166, 0.25, 0.5558], ["C", "2e", 0.261, 0.25, 0.9023], ["C", "2e", 0.6954, 0.25, 0.3457], ["C", "2e", 0.9424, 0.25, 0.6542], ["H", "2e", 0.0558, 0.25, 0.2553], ["H", "2e", 0.3725, 0.25, 0.5707], ["H", "2e", 0.4137, 0.25, 0.8965], ["H", "2e", 0.7047, 0.25, 0.2012], ["H", "4f", 0.2311, 0.1161, 0.9753], ["H", "4f", 0.3825, 0.6163, 0.6276], ["B", "2e", 0.7829, 0.25, 0.7791], ["N", "2e", 0.14, 0.25, 0.7093], ["N", "2e", 0.8952, 0.25, 0.4657], ["F", "2e", 0.8776, 0.25, 0.9705], ["F", "4f", 0.3375, 0.5781, 0.2638]], "relaxed_in": "r²SCAN+rVV10", "starting_structure": "a measured one from the Crystallography Open Database"}, "ground_state": {"method": "r²SCAN+rVV10", "program": "dft", "energy_above_hull_meV_per_atom": 183, "magnetic_order": "none"}, "notes_on_the_results": {"notes": ["By Löwdin's projections, B's p orbital along the axis of Vzz holds 0.68 electrons, and the two across it 0.49 each on average. These counts move charge from anions to cations, so they compare only between sites with like neighbours, and to about 0.03 electron. In our tests an imbalance of under 0.2 electron followed the gradient poorly.", "The remaining notes are on the crystal's structure and ground state.", "Its volume ends 6% smaller than in the measured structure from which it began. The calculation leaves out thermal and zero-point expansion."]}, "run_times": {"this_property": ["r²SCAN+rVV10 single point with electric field gradients (38 atoms, 120 k-points): 9 s on 16 vCPUs (AMD EPYC).", "r²SCAN+rVV10 single point (38 atoms, 120 k-points): 15 s on 16 vCPUs (Intel Xeon).", "Together these used 6.4 vCPU-minutes."]}}